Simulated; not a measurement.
{"formula": "YNi2Ga2", "space_group": "I4/mmm", "property": "optical response and colour of a metal", "method": {"name": "r²SCAN", "program": "dft", "known_error": "In our tests on 21 metals, its reflectance near 633 nm missed the measured one by 4 percentage points in the median, but by 19 to 28 in copper, TiN and AuAl₂, and in an earlier test by 38 in VN."}, "notes": ["The spectrum is that of independent particles, without local fields or spin–orbit coupling. The free electrons' damping isn't calculated, but taken as 0.1 eV. The transitions between bands are smeared by 0.1 eV, and their lifetimes, which would smooth peaks and dips, are left out.", "A reflectance is a flat surface's at normal incidence, and the colour is that of its mirror reflection in daylight. They and ε are means over polarisations. The film is free-standing and has that mean ε, and the sunlight is AM1.5G. The sphere is far smaller than the wavelength, and a value for a range is a mean over photon energy.", "These are the figures of the magnetic order that is given, and can change much with that order. The plasma energy and colour can be far off if the moments are false.", "The lowest plasmon is taken as the first energy at which ε₁ rises through zero with an ε₂ under 2, or under 5 if that zero is sharp. The strongest peak of energy loss can lie far higher. Over 8 eV ε₁ often grazes zero, so the plasmon can be many eV wide, and another zero could have counted. Its energy hasn't been tested against measurement."], "caution": "The crystal's structure or ground state is in some doubt; see the notes after the results.", "structure": {"cell": {"a": 4.013, "c": 10.016}, "sites": [["Y", "2a", 0, 0, 0], ["Ni", "4d", 0, 0.5, 0.25], ["Ga", "4e", 0, 0, 0.3728]], "relaxed_in": "r²SCAN", "starting_structure": "a calculated one from the Open Quantum Materials Database"}, "values": {"unscreened_plasma_energy_of_free_electrons_eV": 4.94, "least_unscreened_plasma_energy_over_polarisations_eV": 4.84, "polarisation_of_plasmon_and_onset": "none, as they are those of the mean ε", "lowest_plasmon_eV": 14.47, "interband_onset_eV": null, "reflectance_percent": {"450 nm": 42, "550 nm": 51, "633 nm": 57, "650 nm": 58}, "permittivity_at_633_nm": {"ε1": -5.2, "ε2": 12}, "interband_ε2": {"0.5 eV": 73, "0.75 eV": 50, "1 eV": 28, "1.25 eV": 18, "1.5 eV": 13, "2 eV": 12, "3 eV": 9.1, "5 eV": 9.0}, "plasmonic_quality_−ε1/ε2_at_633_nm": 0.43, "colour_CIELAB": {"L*": 77, "a*": 2, "b*": 9, "C*": 9}, "sunlight_absorbed_by_an_opaque_piece_percent": 37, "daylight_through_a_10_nm_film_percent": 39, "width_of_hyperbolic_range_eV": 0.0, "absorption_of_a_small_sphere_in_water_um2_per_um3": {"400 to 700 nm": 26, "700 to 1350 nm": 6.0}, "mean_interband_ε2_from_800_to_2500_nm": 33}, "ground_state": {"method": "r²SCAN", "program": "dft", "energy_above_hull_meV_per_atom": 39, "magnetic_order": "antiferromagnetic", "kind_of_order_is_decided_in_this_method": false}, "notes_on_the_results": {"notes": ["The free electrons' plasma energy is 4.94 eV (4.8 across c and 5.2 along c). The mean ε₁ first rises through zero at 3.58 eV, but with an ε₂ of 7.0 that is too damped to count as a plasmon. The lowest zero that is sharp, or has little loss, is the plasmon at 14.47 eV.", "Up to 8 eV, the mean ε₂ of the transitions between bands has a local peak of 9.1 at 5.0 eV. It is already over 1 at 0.3 eV, the lowest energy that is looked at, so no onset is given. A clear window, in which it stays under 1 just above the plasmon, is looked for only where the plasmon lies under 5 eV.", "The absorption of a small sphere of it in water has no strong, clear peak between 0.5 and 5 eV. The sphere's plasmon needs ε₁ near −3.5 and a small ε₂.", "From 2.33 eV to 2.95 eV, ε₁ is negative for one polarisation and positive for another, and that is the widest of several such stretches. But to count as hyperbolic it has to be larger in size than ε₂ in both, and no such range is 0.05 eV wide. Within that stretch it comes nearest at 2.64 eV, where ε is −2.2 + 8.0i across c and 2.4 + 10i along c.", "The remaining notes are on the crystal's structure and ground state.", "Another structure of this formula, one from OQMD in space group P4/nmm, lies 16 meV per atom below the crystal.", "The magnetic order is undecided, since the lowest states are too close to rank with confidence. DFT often gives a metal weak moments that the real one lacks, so this one's may not be real."]}, "run_times": {"this_property": ["r²SCAN single point with independent-particle optics (10 atoms, 576 k-points, 155 bands, k·p interpolation between the k-points, spin-polarised): 84 s on 16 vCPUs (Intel Xeon)."]}}